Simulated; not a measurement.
{"formula": "MgRu3Si2", "space_group": "P4/mmm", "property": "Bader charges", "method": {"name": "r²SCAN, with Bader's analysis of the density", "program": "our DFT code", "known_error": "In our tests on over 100 crystals, our DFT code's and VASP's mean charges of an element differed by 0.01 e in the median, and by about 0.3 e at most, in perchlorates, where our DFT code's match a calculation with all the electrons."}, "notes": ["Sites are numbered by element in the order of the structure's list, and are given only where an element's atoms differ by 0.05 e or more.", "A Bader charge is not an oxidation state: in a salt it's usually smaller, and in an alloy it also counts how the atoms share the space.", "Our own script averages the atoms' charges, and gives any maximum of the density on a bond between two like atoms of a non-metal or metalloid to those atoms.", "Electrons between the atoms, as in an electride, count as an atom's unless the density has a maximum there."], "values": {"mean_charges_e": {"Mg": 1.58, "Ru": -1.1, "Si": 0.86}, "charges_of_unlike_sites_e": {"Ru1": -0.65, "Ru2": -1.33}, "mean_basin_volumes_Å3": {"Mg": 5.1, "Ru": 18.3, "Si": 9.5}}, "structure": {"cell": {"a": 2.942, "c": 9.137}, "sites": [["Mg", "1a", 0, 0, 0], ["Ru", "1d", 0.5, 0.5, 0.5], ["Ru", "2h", 0.5, 0.5, 0.1942], ["Si", "2g", 0, 0, 0.3339]], "relaxed_in": "r²SCAN", "starting_structure": "a calculated one from the Alexandria database"}, "ground_state": {"method": "r²SCAN", "program": "our DFT code", "energy_above_hull_meV_per_atom": 33, "magnetic_order": "none"}, "run_times": {"this_property": ["Our DFT code, r²SCAN single point with Bader charges (6 atoms, 1,152 k-points): 17 s on 4 vCPUs (AMD EPYC)."]}}